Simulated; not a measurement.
{"formula": "K2Ca2Si2O7", "space_group": "P-31m", "property": "refractive index and optical absorption", "method": {"name": "r²SCAN by independent particles, moved to HSE06's gap, without excitons, local fields, phonons or spin–orbit coupling", "program": "dft", "known_error": "In our tests on 54 crystals with direct gaps over 1.2 eV, it missed the refractive index measured below the gap by 3% on average, while Abbe numbers were about a quarter too high, and absorption near the edge was often only half the measured."}, "notes": ["The onsets share the error of HSE06's gap. In our tests on 19 crystals other than halides to which it gave over 6 eV, HSE06 missed the measured gap, mostly an edge of absorption, by 0.65 eV on average, and was usually too narrow.", "The remaining notes are on the crystal's structure and ground state.", "The gap in r²SCAN is typically 20 to 30% too narrow, by our tests."], "values": {"refractive_index_at_long_wavelengths": 1.65, "electronic_permittivity": 2.74, "refractive_index_at_589_nm": 1.67, "refractive_index_at_589_nm_by_polarisation": {"across c": 1.67, "along c": 1.66}, "birefringence_at_long_wavelengths": 0.012, "birefringence_at_589_nm": 0.012, "abbe_number": 65, "onset_of_direct_absorption_at_1_per_μm_eV": 7.13, "onset_above_band_gap_eV": 0.52, "onset_of_direct_absorption_at_10_per_μm_eV": 7.75, "direct_absorption_at_589_nm_per_μm": 0, "efficiency_of_an_ideal_solar_cell_0.5_μm_thick_by_direct_absorption_percent": 0.0}, "structure": {"cell": {"a": 5.41, "c": 6.893}, "sites": [["K", "2c", "1/3", "2/3", 0], ["Ca", "2d", "1/3", "2/3", 0.5], ["Si", "2e", 0, 0, 0.2426], ["O", "1a", 0, 0, 0], ["O", "6k", 0.2915, 0, 0.3027]], "relaxed_in": "r²SCAN", "starting_structure": "a calculated one, made by putting other elements into a structure from the Materials Project or the Crystallography Open Database and relaxing it with the learned potential PET-OMat"}, "ground_state": {"method": "r²SCAN", "program": "dft", "energy_above_hull_meV_per_atom": 11, "magnetic_order": "none"}, "notes_on_the_results": {"notes": ["Every transition is moved up by 0.99 eV, which makes the least direct gap 6.81 eV, as in HSE06. The band gap in HSE06 is 6.61 eV, and without phonons nothing is absorbed between the two.", "The transition across r²SCAN's least direct gap, at Γ, is allowed: its Kane energy 2|p|²/m is 1.33 eV, as a mean over polarisations (2.0 across c and 0.00 along c). That is summed over the 3 transitions within about 0.03 eV of the lowest.", "Direct absorption that is under 1 per μm, but can still matter in a thick piece, begins at the least direct gap of 6.81 eV.", "Some polarisation reaches 1 per μm at 6.87 eV, and at 7.17 eV all of them do, a spread of 0.30 eV. By axis, it is first reached at 6.87 eV across c and 7.17 eV along c.", "Up to 14 eV, the mean ε₂, smoothed by 0.1 eV, has peaks of 2.4 at 8.6 eV, 3.5 at 10.3 eV, 3.2 at 11.1 eV and 3.0 at 12.3 eV."]}, "run_times": {"this_property": ["HSE06 single point with band energies (13 atoms, 48 k-points, bands at 4 k-points): 16 s on 16 vCPUs (AMD EPYC).", "r²SCAN single point with independent-particle optics (13 atoms, 100 k-points, 95 bands, k·p interpolation between the k-points): 38 s on 4 vCPUs (Intel Xeon 6975P-C).", "r²SCAN single point with independent-particle optics (13 atoms, 100 k-points, 1 k-point for the optics, 37 empty bands): 6 s on 4 vCPUs (Intel Xeon 6975P-C).", "Together these used 7.2 vCPU-minutes."]}}